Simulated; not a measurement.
{"formula": "MoNi14Ga", "space_group": "P4/mmm", "property": "electric field gradients and quadrupole couplings", "method": {"name": "r²SCAN", "program": "our DFT code", "known_error": "In our tests on 74 crystals, none a known magnet or with a U, 83 quadrupole couplings lay typically 10% from the measured ones, but small ones can be far off, and in four salts with nearly degenerate d orbitals Fe's Mössbauer splittings were mostly 1.6 to 3 times too large."}, "notes": ["The gradients are for atoms at rest. Vzz is the tensor's principal value of largest size. A coupling is the size of eQVzz/h, for the isotope's tabulated quadrupole moment Q (Stone, IAEA, INDC(NDS)-0833, 2021). A site's number counts its element's sites in the structure's order.", "The gradients are those of the magnetic state, whose order, uneven filling of the orbitals or slight distortion can give a site a gradient or an asymmetry that the structure's symmetry forbids. Where it makes a site's atoms differ, the largest is given. An NQR line leaves out the hyperfine field of that order, which would split it.", "The remaining notes are on the crystal's structure and ground state.", "r²SCAN can give a metal moments that are too large, or that the real one lacks, and can choose the wrong order."], "caution": "Some of these results are doubtful; see the notes after them.", "structure": {"cell": {"a": 4.991, "c": 7.019}, "sites": [["Mo", "1a", 0, 0, 0], ["Ni", "1b", 0, 0, 0.5], ["Ni", "1d", 0.5, 0.5, 0.5], ["Ni", "2e", 0, 0.5, 0.5], ["Ni", "2f", 0, 0.5, 0], ["Ni", "8r", 0.2503, 0.2503, 0.2552], ["Ga", "1c", 0.5, 0.5, 0]], "relaxed_in": "r²SCAN", "starting_structure": "a calculated one from the Alexandria database"}, "values": {"sites": {"Mo": {"Vzz_1e21_V_per_m2": -1.47, "asymmetry": 0.0, "isotope": "95Mo", "quadrupole_coupling_size_MHz": 0.784, "highest_NQR_line_MHz": 0.235}, "Ni1": {"Vzz_1e21_V_per_m2": 3.29, "asymmetry": 0.0, "isotope": "61Ni", "quadrupole_coupling_size_MHz": 12.9, "highest_NQR_line_MHz": 6.44}, "Ni2": {"Vzz_1e21_V_per_m2": -2.5, "asymmetry": 0.0, "isotope": "61Ni", "quadrupole_coupling_size_MHz": 9.79, "highest_NQR_line_MHz": 4.9}, "Ni3": {"Vzz_1e21_V_per_m2": -1.9, "asymmetry": 0.0, "isotope": "61Ni", "quadrupole_coupling_size_MHz": 7.43, "highest_NQR_line_MHz": 3.71}, "Ni4": {"Vzz_1e21_V_per_m2": 2.99, "asymmetry": 0.92, "isotope": "61Ni", "quadrupole_coupling_size_MHz": 11.7, "highest_NQR_line_MHz": 6.63}, "Ni5": {"Vzz_1e21_V_per_m2": 0.8, "asymmetry": 0.12, "isotope": "61Ni", "quadrupole_coupling_size_MHz": 3.12, "highest_NQR_line_MHz": 1.57}, "Ga": {"Vzz_1e21_V_per_m2": -0.31, "asymmetry": 0.0, "Vzz_axis": "along c", "isotope": "69Ga", "quadrupole_coupling_size_MHz": 1.26, "highest_NQR_line_MHz": 0.632}}}, "ground_state": {"method": "r²SCAN", "program": "our DFT code", "energy_above_hull_meV_per_atom": 39, "magnetic_order": "ferromagnetic", "kind_of_order_is_decided_in_this_method": false}, "notes_on_the_results": {"notes": ["By Löwdin's projections, Ga's p orbital along the axis of Vzz holds 0.95 electrons, and the two across it 0.94 each on average. These counts move charge from anions to cations, so they compare only between sites with like neighbours, and to about 0.03 electron. In our tests an imbalance of under 0.2 electron followed the gradient poorly.", "The gradient at Ni1, Ni2, Ni3, Ni4 and Ni5 is less sure than the known error says. In our repeats of gradients over 0.3 × 10²¹ V/m² that passed our other checks, our DFT code's and VASP's sizes differed by over a quarter at 17 of 48 sites of Ni and 12 of 44 of Ir, against 4% of all others.", "At Mo, Ni1, Ni2, Ni3, Ni4 and Ni5, a coarser mesh of k-points may change the gradient by up to a quarter, or by 0.04 × 10²¹ V/m² where it is small.", "Where the asymmetry is near 1, Vzz's sign and axis say little.", "The remaining notes are on the crystal's structure and ground state.", "The magnetic order is undecided, since the lowest states are too close to rank with confidence."]}, "run_times": {"this_property": ["Our DFT code, r²SCAN single point with electric field gradients, 2 runs (16 atoms, spin-polarised): 59 s (490 k-points) and 2.7 min (1,134 k-points) on 16 vCPUs (Intel Xeon).", "Our DFT code, r²SCAN single point (16 atoms, 1,176 k-points, spin-polarised): 3.4 min on 16 vCPUs (Intel Xeon).", "Together these used 1.9 vCPU-hours."]}}